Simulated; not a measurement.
{"formula": "Hf2Fe2Ir2GaAl", "space_group": "P-4m2", "property": "relaxed structure and formation energy", "method": {"name": "r²SCAN", "program": "dft", "known_error": "On alloys and other crystals with few anions or none in our tests, it missed measured formation enthalpies by 0.05 eV per atom and volumes by 1.5% on average. Its competing phases and elements may have used any of our builds. Put on one zero, their energies agreed within 0.13 meV per atom in nine of ten, but about one magnetic run in fifty ended in another state."}, "notes": ["A learned potential took the relaxation's first steps, and DFT finished it. No distortion of lower symmetry was looked for, except any that an order of spins or orbitals brings, so the crystal may be unstable against one.", "The values with spin–orbit coupling rest on a further run, with no atom moved. All the others leave it out.", "The hull is built from a list of measured and predicted phases of these elements, in the same method. Most of those were relaxed by a learned potential and then loosely by DFT, which in a few left the potential's cell as it was.", "In our tests the cohesive energies of 22 transition metals missed by 0.4 eV per atom on average, and a compound carries its elements' errors in proportion.", "A label such as Hf1 counts that element's sites, in the structure's order.", "Our list of phases has no other structure of this formula, so none was compared.", "r²SCAN puts the magnetic metals Cr, Fe and Co too low in energy beside many of their compounds, so one that has been made can seem unstable, most of all where that element is among its competing phases. In our tests, the formation energies of CoSb, Co₂P, Zr₂Co, HfCo₂, FeGe, FeSi and Cr₃Si lay about 0.1 to 0.2 eV per atom above measured ones, but those of Pt's alloys with Cr or Fe (CrPt₃, FePt, FePt₃ and Fe₃Pt) lay about as far below.", "In an intermetallic compound, boride, carbide or silicide of a transition metal, the gap in r²SCAN can be too wide as well as too narrow."], "caution": "Some of these results are doubtful; see the notes after them.", "structure": {"cell": {"a": 4.347, "c": 6.148}, "sites": [["Hf", "1a", 0, 0, 0], ["Hf", "1c", 0.5, 0.5, 0.5], ["Fe", "2g", 0, 0.5, 0.2509], ["Ir", "2g", 0, 0.5, 0.7474], ["Ga", "1b", 0.5, 0.5, 0], ["Al", "1d", 0, 0, 0.5]], "relaxed_in": "r²SCAN", "before_relaxation": {"source": "a calculated one from the Open Quantum Materials Database", "space_group": "P-4m2", "cell": {"a": 4.369, "c": 6.18}, "sites": [["Hf", "1a", 0, 0, 0], ["Hf", "1c", 0.5, 0.5, 0.5], ["Fe", "2g", 0, 0.5, 0.2508], ["Ir", "2g", 0, 0.5, 0.7472], ["Ga", "1b", 0.5, 0.5, 0], ["Al", "1d", 0, 0, 0.5]]}}, "values": {"formation_energy_eV_per_atom": -0.624, "energy_above_hull_meV_per_atom": 103, "cohesive_energy_eV_per_atom": 5.97, "band_gap_eV": 0.32, "gap_is_direct": true, "least_direct_gap_eV": 0.32, "density_g_per_cm3": 13.58, "volume_Å3_per_atom": 14.52, "magnetic_order": "none", "formation_energy_with_spin_orbit_eV_per_atom": -0.626, "band_gap_with_spin_orbit_eV": 0.27, "least_direct_gap_with_spin_orbit_eV": 0.27, "dimensions_of_bonding": 3, "is_polar": false, "nearest_neighbours_Å": {"Hf–Ir": 2.65, "Ir–Al": 2.65, "Hf–Fe": 2.66, "Fe–Ga": 2.67}, "neighbours": {"Hf1": "4 Fe at 2.67 Å, 4 Ir at 2.67 Å, 4 Ga at 3.07 Å and 2 Al at 3.07 Å", "Hf2": "4 Ir at 2.65 Å, 4 Fe at 2.66 Å, 4 Al at 3.07 Å and 2 Ga at 3.07 Å", "Fe": "4 Hf (2 at 2.66 and 2 at 2.67 Å), 2 Al at 2.66 Å, 2 Ga at 2.67 Å and 6 Ir (1 at 3.05, 4 at 3.07 and 1 at 3.10 Å)", "Ir": "4 Hf (2 at 2.65 and 2 at 2.67 Å), 2 Al at 2.65 Å, 2 Ga at 2.67 Å and 6 Fe (1 at 3.05, 4 at 3.07 and 1 at 3.10 Å)", "Ga": "4 Fe at 2.67 Å, 4 Ir at 2.67 Å and 6 Hf at 3.07 Å", "Al": "4 Ir at 2.65 Å, 4 Fe at 2.66 Å and 6 Hf at 3.07 Å"}, "lowest_mixture_of_other_formulas": [{"formula": "HfIrAl", "space_group": "Pnma", "share_of_atoms": 0.375, "formation_energy_eV_per_atom": -1.016, "structure_is_from": "OQMD"}, {"formula": "HfIrGa", "space_group": "P-62m", "share_of_atoms": 0.375, "formation_energy_eV_per_atom": -0.924, "structure_is_by_analogy": true}, {"formula": "Fe", "share_of_atoms": 0.25}], "energy_above_that_mixture_meV_per_atom": 103}, "notes_on_the_results": {"notes": ["With a gap as narrow as this crystal's, r²SCAN can put the wrong valley lowest, as it does in Ge.", "The formation energy is relative to hcp Hf, ferromagnetic bcc Fe, fcc Ir, α-Ga and fcc Al.", "This is the lowest state found from six collinear starts. With the two compared states relaxed and with the full k-points, this state lies 145 meV per Fe below parallel spins. Of the final runs with clear moments, the lowest is antiferromagnetic, with moments of up to 2.4 μB, and lies 17.7 meV per Fe above the ground state.", "The band gap is direct, at Γ. The conduction bands are as low at M, to within 0.01 eV.", "Spin–orbit coupling changes the gap by at most a third, and on average narrows the direct gaps by under a third of the least one, so the bands are taken not to be inverted by it."]}, "run_times": {"relaxation_and_ground_state": ["The learned potential PET-OMat, first guess at the structure, which DFT may not use (8 atoms): 9 s on 4 vCPUs (AMD EPYC).", "r²SCAN single point, 11 runs (8 atoms): from 9 s (150 k-points, light settings) to 62 s (720 k-points, spin-polarised) on 4 vCPUs (AMD EPYC), summing to 4.2 min.", "r²SCAN single point, 4 runs (spin-polarised): from 16 s (16 atoms, 200 k-points, light settings) to 26 s (8 atoms, 720 k-points) on 16 vCPUs (AMD EPYC), summing to 81 s.", "r²SCAN relaxation (8 atoms, 150 k-points, 4 steps): 16 s on 4 vCPUs (AMD EPYC).", "r²SCAN relaxation, 2 runs (8 atoms, 256 k-points, spin-polarised): 19 s (6 steps) and 22 s (5 steps) on 16 vCPUs (AMD EPYC).", "r²SCAN single point with band energies, 3 runs (8 atoms, 245 k-points): from 10 s (bands at 3 k-points) to 22 s (bands at 100 k-points) on 4 vCPUs (AMD EPYC), summing to 44 s.", "r²SCAN+SOC single point with band energies (8 atoms, 96 k-points, bands at 10 k-points): 23 s on 4 vCPUs (AMD EPYC).", "r²SCAN+SOC single point with band energies (8 atoms, 96 k-points, with a search for the band edges over many further k-points): 10 s on 16 vCPUs (AMD EPYC).", "Together these used 58 vCPU-minutes."]}}